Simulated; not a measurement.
{"formula": "Rb3Zr2P5S18", "space_group": "Cc", "property": "refractive index and optical absorption", "method": {"name": "r²SCAN+rVV10 by independent particles, moved to HSE06's gap, without excitons, local fields, phonons or spin–orbit coupling", "program": "dft", "known_error": "In our tests on 54 crystals with direct gaps over 1.2 eV, it missed the refractive index measured below the gap by 3% on average, while Abbe numbers were about a quarter too high, and absorption near the edge was often only half the measured."}, "notes": ["The onsets share the error of HSE06's gap. In our tests on 150 semiconductors to which it gave 1 to 4 eV, HSE06 missed the measured gap by 0.3 eV on average, and was up to about 1 eV too narrow in ionic ones.", "Coordinates of k are in the reciprocal axes of the conventional cell.", "The remaining notes are on the crystal's structure and ground state.", "The gap in r²SCAN+rVV10 is typically 20 to 30% too narrow, by our tests."], "structure": {"cell": {"a": 9.371, "b": 9.674, "c": 33.649, "beta": 95.98}, "sites": [["Rb", "4a", 0, 0.1003, 0], ["Rb", "4a", 0.0302, 0.4215, 0.2056], ["Rb", "4a", 0.4466, 0.1067, 0.8887], ["Zr", "4a", 0.0959, 0.058, 0.7896], ["Zr", "4a", 0.4772, 0.2992, 0.0973], ["P", "4a", 0.0636, 0.2144, 0.8757], ["P", "4a", 0.0677, 0.1305, 0.6931], ["P", "4a", 0.1029, 0.2729, 0.5113], ["P", "4a", 0.1797, 0.4666, 0.0786], ["P", "4a", 0.2709, 0.2265, 0.3088], ["S", "4a", 0.0542, 0.2176, 0.3027], ["S", "4a", 0.0715, 0.0082, 0.8655], ["S", "4a", 0.1394, 0.2899, 0.9278], ["S", "4a", 0.1509, 0.2931, 0.8277], ["S", "4a", 0.1446, 0.5077, 0.0161], ["S", "4a", 0.163, 0.2215, 0.4589], ["S", "4a", 0.1802, 0.2382, 0.7386], ["S", "4a", 0.1867, 0.2595, 0.0848], ["S", "4a", 0.1869, 0.1031, 0.6463], ["S", "4a", 0.2061, 0.1711, 0.5587], ["S", "4a", 0.3247, 0.3925, 0.277], ["S", "4a", 0.3357, 0.2397, 0.371], ["S", "4a", 0.3507, 0.0434, 0.2903], ["S", "4a", 0.3761, 0.4535, 0.5978], ["S", "4a", 0.3906, 0.2639, 0.1697], ["S", "4a", 0.3947, 0.2479, 0.0216], ["S", "4a", 0.5209, 0.4481, 0.7192], ["S", "4a", 0.5183, 0.0367, 0.1089]], "relaxed_in": "r²SCAN+rVV10", "starting_structure": "a measured one from the Crystallography Open Database"}, "values": {"refractive_index_at_long_wavelengths": 2.2, "electronic_permittivity": 4.82, "refractive_index_at_589_nm": 2.32, "refractive_index_at_589_nm_by_polarisation": {"perpendicular to the bc plane": 2.26, "along b": 2.27, "along c": 2.42}, "birefringence_at_long_wavelengths": 0.118, "birefringence_at_589_nm": 0.156, "abbe_number": 12, "onset_of_direct_absorption_at_1_per_μm_eV": 3.01, "onset_above_band_gap_eV": 0.11, "onset_of_direct_absorption_at_10_per_μm_eV": 3.53, "direct_absorption_at_589_nm_per_μm": 0, "efficiency_of_an_ideal_solar_cell_0.5_μm_thick_by_direct_absorption_percent": 4.7}, "ground_state": {"method": "r²SCAN+rVV10", "program": "dft", "energy_above_hull_meV_per_atom": 0, "magnetic_order": "none"}, "notes_on_the_results": {"notes": ["Every transition is moved up by 0.68 eV, which makes the least direct gap 2.90 eV, as in HSE06. That is also its band gap.", "The transition across r²SCAN+rVV10's least direct gap, at the zone-boundary point k = (0.5, 0.5, −0.5), is weak: its Kane energy 2|p|²/m is 0.04 eV, as a mean over polarisations. The first transition at that point whose mean Kane energy is 1 eV or more lies 0.95 eV higher.", "Some polarisation reaches 1 per μm at 2.97 eV, and at 3.23 eV all of them do, a spread of 0.26 eV. The first polarisation lies nearly perpendicular to the ab plane and the last perpendicular to the bc plane, 81° apart.", "Up to 10 eV, the mean ε₂, smoothed by 0.1 eV, has peaks of 3.1 at 3.9 eV and 5.4 at 8.5 eV.", "Sunlight (AM1.5G) offers 2.4 mA/cm² above the band gap of 2.90 eV, of which a film 500 nm thick on a mirror, with no reflection at its front, absorbs 2.0. With only the radiative loss of a perfect absorber with that gap, a film's efficiency would be 4.7%."]}, "run_times": {"this_property": ["HSE06 single point with band energies (56 atoms, 9 k-points, bands at 5 k-points): 2.2 min on 32 vCPUs (AMD EPYC).", "r²SCAN+rVV10 single point with independent-particle optics (56 atoms, 15 k-points, 473 bands, k·p interpolation between the k-points): 2.0 min on 16 vCPUs (AMD EPYC).", "r²SCAN+rVV10 single point with independent-particle optics (56 atoms, 15 k-points, 1 k-point for the optics, 119 empty bands): 1.7 min on 16 vCPUs (AMD EPYC).", "Together these used 2.2 vCPU-hours."]}}